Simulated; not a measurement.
{"material": "ZrO2 with Bi on 18.8% of the cation sites and compensating vacancies on 4.69% of the O sites, stress-free", "series": ["ZrO2 with 6 X on cation sites and 3 anion vacancies, in a cell of 32 formula units, stress-free: the element X changes", "ZrO2 with 2n Bi on cation sites and n anion vacancies, in a cell of 32 formula units, stress-free: the number n changes"], "method": "Plane-wave PAW DFT in our DFT code, with static nuclei, in a neutral periodic cell of 32 formula units, Zr26Bi6O61. Structures were searched with the learned potential PET-MAD, which also proposed the steps, and relaxed on r²SCAN+rVV10's forces at the k-point (¼, ¼, ¼). Values in r²SCAN, PBEsol and LDA are each relaxed again in that functional, on its own lattice, and HSE06's are single points on the r²SCAN+rVV10 structures. Energies, gaps and charges are taken on four k-points that include Γ, after a search for lower electronic states, which also tries spin in the main method, and in the others if the gap is narrow. A gap is between the last filled and the first empty level there, a defect's included. The smooth cutoff is centred at 570 eV, or 510 eV in HSE06. The cell's edges are free and its angles held, but for the monoclinic phase's own. The polar phase's long axis is a, its polar and spacer layers alternate along b, and its polar axis is c. Space groups are those of the pure oxides. Each phase was tested for a plateau by relaxing its atoms further, towards 0.001 eV/Å, and then its cell if they moved, and any fall of over 0.5 meV per formula unit was kept. The cations are in one fixed quasi-random arrangement. Coordinations are Hoppe's effective ones, with their weighted bond lengths. PET-MAD tried each compensating vacancy or guest anion on each site in turn, separately in each stress-free phase. With several such vacancies that reaches only a few of their arrangements, so a phase's lowest one may lie several to tens of meV per formula unit under the one that is given. The search for the tetragonal phase leans against forms in which Hf and Zr lose their eighth bond, and of two searches for a sevenfold phase, one that keeps it whole is preferred to one that half collapses. Two cells' levels are lined up by the mean electrostatic potential at their O atoms. There is no vibrational, surface or interface energy.", "known_errors": ["The checks against measurements give mean differences, for r²SCAN+rVV10 unless another method is named. Our marks were set beforehand. A value's is in brackets, and changes between compositions or stresses have to be within 50% of their size, with 80% going the right way.", "The polar phase's lattice constants, against measured ones of HfO2 with Ce, Y or Zr and of ZrO2: 0.6% off on 16 values (mark 1%). This met our marks.", "The HSE06 gap, against a film of Hf0.5Zr0.5O2: 6% too high on 1 value (mark 10%). This met our marks.", "The tetragonal phase's energy over the monoclinic's at 0 K, against the heats of that change in hot HfO2 and ZrO2: 28% too high on 2 values (mark 30%); the change is 98% off. This missed our marks.", "Whether the dopants with which one lab found a high remanent polarisation (Y, La, Sr, Ba, Nd, Sm and Er) favour polar over monoclinic HfO2, at 6.25%, more than those with a low one (Al, Ga, In, Mg, Co and Ni): 42 of 42 pairs go the right way. This met our marks. The order within either group wasn't tested.", "Which way HfO2's phases move with more Y, Sr, Ba, Mg or Ce, against experiment: 5 of 6 go the right way. This met our marks. The wrong one is Mg's.", "Other dopants weren't checked, nor the effects of vacancies or strain.", "VASP's r²SCAN+rVV10 differs by 6% on 23 energies (of 36 meV per formula unit on average).", "In undoped crystals, on 33 energies (of 47 meV per formula unit on average), the differences from the RPA are 6% for r²SCAN+rVV10, 33% for r²SCAN, 13% for PBEsol, 35% for LDA and 50% for HSE06.", "A doped cell's stress-free phases are searched twice, the second time harder. So a lower form may remain.", "Another quasi-random arrangement of the dopants changed 84 energies between phases by 24% on average, and 28 meV per formula unit at most."], "doubts": ["Some of these results are doubtful; see the notes after them."], "energy_over_the_polar_phase_meV_per_formula_unit": {"monoclinic (P2₁/c)": {"r²SCAN+rVV10": 16.2, "r²SCAN": 3.7, "PBEsol": -3.1, "LDA": 4.8, "HSE06": -5.8, "methods_agree_on_the_sign": "no"}, "antipolar orthorhombic (Pbca)": {"r²SCAN+rVV10": -0.5, "r²SCAN": 5.9, "PBEsol": 0.6, "LDA": -4.5, "HSE06": 12.0, "methods_agree_on_the_sign": "no"}, "tetragonal (P4₂/nmc)": {"r²SCAN+rVV10": -22.4, "r²SCAN": -14.8, "PBEsol": -30.8, "LDA": -43.3, "HSE06": -12.6, "methods_agree_on_the_sign": "yes"}}, "lowest_of_these": {"r²SCAN+rVV10": "tetragonal", "r²SCAN": "tetragonal", "PBEsol": "tetragonal", "LDA": "tetragonal", "HSE06": "tetragonal"}, "r²SCAN+rVV10_over_the_polar_phase_in_two_other_quasi_random_arrangements_searched_once_meV_per_formula_unit": [{"monoclinic": -5.0, "antipolar": 18.3, "tetragonal": -9.9}, {"monoclinic": -36.0, "antipolar": -31.8, "tetragonal": -71.8}], "changes": {"from": "ZrO2, stress-free", "the monoclinic (P2₁/c) phase's energy over the polar phase's, in meV per formula unit": {"r²SCAN+rVV10": 50.4, "r²SCAN": 54.1, "PBEsol": 49.6, "LDA": 44.3, "HSE06": 56.9, "methods_agree_on_the_sign": "yes"}, "the antipolar orthorhombic (Pbca) phase's energy over the polar phase's, in meV per formula unit": {"r²SCAN+rVV10": 13.3, "r²SCAN": 15.9, "PBEsol": 11.8, "LDA": 8.7, "HSE06": 19.4, "methods_agree_on_the_sign": "yes"}, "the tetragonal (P4₂/nmc) phase's energy over the polar phase's, in meV per formula unit": {"r²SCAN+rVV10": -49.2, "r²SCAN": -45.2, "PBEsol": -56.8, "LDA": -53.4, "HSE06": -44.3, "methods_agree_on_the_sign": "yes"}, "the polar phase's gap, in eV": {"r²SCAN+rVV10": -1.54, "r²SCAN": -1.47, "PBEsol": -1.4, "LDA": -1.49, "HSE06": -1.94, "methods_agree_on_the_sign": "yes"}, "the polar phase's last filled and first empty levels, in eV": {"HSE06": [0.95, -0.99]}}, "phases": {"polar orthorhombic (Pca2₁)": {"search": "PET-MAD relaxed 371 starts, of which 188 kept this phase, and r²SCAN+rVV10 refined 7.", "r²SCAN+rVV10": {"a_b_c_A": [5.363, 5.135, 5.161], "volume_per_cation_site_A3": 35.53, "by_element": {"Bi": {"coordination": 5.3, "bond_A": 2.285, "bader_charge_e": 1.96}, "Zr": {"coordination": 6.4, "bond_A": 2.136, "bader_charge_e": 2.68}, "O": {"coordination": 3.2, "bond_A": 2.15, "bader_charge_e": -1.33}}, "mean_anion_shifts_from_fluorite_A": {"tetragonal_along_a": 0.371, "polar_along_c": 0.248, "antipolar_along_c": 0.283}, "rms_shift_from_the_pure_phase_A": 0.21}, "r²SCAN": {"a_b_c_A": [5.385, 5.151, 5.177]}, "PBEsol": {"a_b_c_A": [5.351, 5.132, 5.151]}, "LDA": {"a_b_c_A": [5.3, 5.088, 5.11]}, "gap_eV": {"r²SCAN+rVV10": 2.86, "r²SCAN": 2.93, "PBEsol": 2.47, "LDA": 2.41, "HSE06": 3.58}, "lowest_sites_found": [{"what": "anion vacancy", "bonded_sites": ["Bi", "Bi", "Zr"], "nearest_dopant_A": 2.1, "nearest_vacancy_A": 5.4}, {"what": "anion vacancy", "bonded_sites": ["Bi", "Bi", "Zr", "Zr"], "nearest_dopant_A": 2.2, "nearest_vacancy_A": 5.4}, {"what": "anion vacancy", "bonded_sites": ["Bi", "Zr", "Zr"], "nearest_dopant_A": 2.1, "nearest_vacancy_A": 5.4}]}, "monoclinic (P2₁/c)": {"search": "PET-MAD relaxed 291 starts, of which 207 kept this phase, and r²SCAN+rVV10 refined 18.", "r²SCAN+rVV10": {"a_b_c_A": [5.35, 5.208, 5.299], "angles_deg": [90.0, 90.0, 98.9], "volume_per_cation_site_A3": 36.46, "by_element": {"Bi": {"coordination": 5.6, "bond_A": 2.274, "bader_charge_e": 1.95}, "Zr": {"coordination": 6.5, "bond_A": 2.144, "bader_charge_e": 2.67}, "O": {"coordination": 3.3, "bond_A": 2.16, "bader_charge_e": -1.33}}}, "r²SCAN": {"a_b_c_A": [5.393, 5.24, 5.294], "angles_deg": [90.0, 90.0, 99.2]}, "PBEsol": {"a_b_c_A": [5.362, 5.215, 5.278], "angles_deg": [90.0, 90.0, 99.4]}, "LDA": {"a_b_c_A": [5.304, 5.168, 5.245], "angles_deg": [90.0, 90.0, 99.3]}, "gap_eV": {"r²SCAN+rVV10": 2.5, "r²SCAN": 2.57, "PBEsol": 2.14, "LDA": 2.1, "HSE06": 3.2}, "last_filled_and_first_empty_levels'_shifts_from_the_polar_phase_eV": {"HSE06": [0.2, -0.19]}, "lowest_sites_found": [{"what": "anion vacancy", "bonded_sites": ["Bi", "Bi", "Zr"], "nearest_dopant_A": 2.1, "nearest_vacancy_A": 2.8}, {"what": "anion vacancy", "bonded_sites": ["Bi", "Bi", "Zr"], "nearest_dopant_A": 2.1, "nearest_vacancy_A": 2.6}, {"what": "anion vacancy", "bonded_sites": ["Bi", "Bi", "Zr"], "nearest_dopant_A": 2.1, "nearest_vacancy_A": 2.6}]}, "antipolar orthorhombic (Pbca)": {"search": "PET-MAD relaxed 275 starts, of which 217 kept this phase, and r²SCAN+rVV10 refined 14.", "r²SCAN+rVV10": {"a_b_c_A": [5.34, 5.077, 5.176], "volume_per_cation_site_A3": 35.08, "by_element": {"Bi": {"coordination": 5.4, "bond_A": 2.282, "bader_charge_e": 1.96}, "Zr": {"coordination": 6.5, "bond_A": 2.144, "bader_charge_e": 2.68}, "O": {"coordination": 3.2, "bond_A": 2.155, "bader_charge_e": -1.33}}}, "r²SCAN": {"a_b_c_A": [5.353, 5.095, 5.194]}, "PBEsol": {"a_b_c_A": [5.329, 5.072, 5.166]}, "LDA": {"a_b_c_A": [5.287, 5.032, 5.121]}, "gap_eV": {"r²SCAN+rVV10": 2.63, "r²SCAN": 2.7, "PBEsol": 2.26, "LDA": 2.21, "HSE06": 3.34}, "last_filled_and_first_empty_levels'_shifts_from_the_polar_phase_eV": {"HSE06": [0.17, -0.07]}, "lowest_sites_found": [{"what": "anion vacancy", "bonded_sites": ["Bi", "Bi", "Zr"], "nearest_dopant_A": 2.0, "nearest_vacancy_A": 5.3}, {"what": "anion vacancy", "bonded_sites": ["Bi", "Zr", "Zr"], "nearest_dopant_A": 2.0, "nearest_vacancy_A": 5.3}, {"what": "anion vacancy", "bonded_sites": ["Bi", "Zr", "Zr"], "nearest_dopant_A": 2.0, "nearest_vacancy_A": 5.4}]}, "tetragonal (P4₂/nmc)": {"search": "PET-MAD relaxed 307 starts, of which 228 kept this phase, and r²SCAN+rVV10 refined 18.", "r²SCAN+rVV10": {"a_b_c_A": [5.218, 5.178, 5.156], "volume_per_cation_site_A3": 34.83, "by_element": {"Bi": {"coordination": 5.8, "bond_A": 2.298, "bader_charge_e": 1.99}, "Zr": {"coordination": 6.6, "bond_A": 2.154, "bader_charge_e": 2.69}, "O": {"coordination": 3.3, "bond_A": 2.169, "bader_charge_e": -1.34}}, "rms_shift_from_the_pure_phase_A": 0.29, "share_of_Hf_and_Zr_with_eight_bonds_of_those_that_vacancies_allow": 0.86}, "r²SCAN": {"a_b_c_A": [5.264, 5.185, 5.178]}, "PBEsol": {"a_b_c_A": [5.214, 5.155, 5.162]}, "LDA": {"a_b_c_A": [5.144, 5.133, 5.107]}, "gap_eV": {"r²SCAN+rVV10": 3.33, "r²SCAN": 3.39, "PBEsol": 3.08, "LDA": 2.95, "HSE06": 4.11}, "last_filled_and_first_empty_levels'_shifts_from_the_polar_phase_eV": {"HSE06": [0.13, 0.65]}, "lowest_sites_found": [{"what": "anion vacancy", "bonded_sites": ["Bi", "Bi", "Zr", "Zr"], "nearest_dopant_A": 2.1, "nearest_vacancy_A": 3.3}, {"what": "anion vacancy", "bonded_sites": ["Bi", "Zr", "Zr", "Zr"], "nearest_dopant_A": 2.1, "nearest_vacancy_A": 3.3}, {"what": "anion vacancy", "bonded_sites": ["Bi", "Zr", "Zr", "Zr"], "nearest_dopant_A": 2.1, "nearest_vacancy_A": 6.6}]}, "non-polar orthorhombic (Pbcn)": {"search": "PET-MAD relaxed 515 starts, of which 13 kept this phase, and r²SCAN+rVV10 refined 5.", "not_found": "In r²SCAN+rVV10 it relaxed to a structure nearer to the tetragonal phase. It ended 0.42 Å rms from the pure tetragonal phase, with 9 atoms over 0.7 Å from its sites, and 23% of the way to the antipolar phase. That end lies at -11.7 meV per formula unit from the polar phase."}}, "r²SCAN+rVV10_structure_of_the_polar_phase": {"cell_A": [[10.727, 0.0, 0.0], [0.0, 10.27, 0.0], [0.0, 0.0, 10.321]], "fractional_positions": {"Bi": "0.0078 0.0049 0.0101; 0.2363 0.5076 0.2467; 0.4870 0.2475 0.2537; 0.5166 0.5065 0.5171; 0.4889 0.7472 0.7460; 0.7317 0.5108 0.2536", "Zr": "0.0136 0.0065 0.4977; 0.0009 0.2517 0.2703; 0.9805 0.2412 0.7492; 0.0065 0.5134 0.9976; 0.0221 0.5090 0.4981; 0.9867 0.7451 0.2477; 0.9848 0.7528 0.7562; 0.2398 0.0102 0.2456; 0.2333 0.0048 0.7439; 0.2594 0.2272 0.9843; 0.2633 0.2333 0.5019; 0.2241 0.4908 0.7643; 0.2665 0.7411 0.9951; 0.2650 0.7535 0.4874; 0.5147 0.0085 0.0013; 0.5165 0.0083 0.4966; 0.4811 0.2364 0.7507; 0.5121 0.5101 0.9937; 0.4885 0.7446 0.2443; 0.7363 0.0138 0.2528; 0.7323 0.0089 0.7456; 0.7591 0.2366 0.9875; 0.7669 0.2387 0.5026; 0.7410 0.4990 0.7640; 0.7612 0.7458 0.9954; 0.7755 0.7442 0.4993", "O": "0.1507 0.1742 0.1430; 0.1166 0.1343 0.3811; 0.1337 0.1378 0.6256; 0.1205 0.1518 0.8673; 0.0250 0.4196 0.1753; 0.1602 0.3827 0.4137; 0.0638 0.4030 0.6763; 0.1732 0.4058 0.9446; 0.1344 0.6513 0.1170; 0.1161 0.6407 0.3693; 0.1921 0.6085 0.6072; 0.1098 0.6393 0.8655; 0.0765 0.9116 0.1896; 0.1791 0.9066 0.4219; 0.0701 0.9021 0.6671; 0.1785 0.9043 0.9180; 0.3707 0.0985 0.1084; 0.3605 0.0966 0.3791; 0.3854 0.1080 0.6211; 0.3648 0.1029 0.8642; 0.4126 0.3410 0.4334; 0.3172 0.3401 0.6819; 0.4211 0.3382 0.9422; 0.3947 0.6259 0.1067; 0.3608 0.6245 0.3638; 0.3567 0.5990 0.8662; 0.3205 0.8455 0.1722; 0.4383 0.8416 0.4298; 0.3110 0.8449 0.6642; 0.4299 0.8452 0.9217; 0.6407 0.1382 0.1174; 0.6204 0.1426 0.3768; 0.6340 0.1515 0.6261; 0.6085 0.1451 0.8754; 0.5441 0.4357 0.1787; 0.6650 0.3962 0.4371; 0.5651 0.4104 0.7161; 0.6838 0.4114 0.9509; 0.6366 0.6615 0.1246; 0.6252 0.6504 0.3725; 0.6794 0.6221 0.6238; 0.6209 0.6410 0.8795; 0.5670 0.9162 0.1794; 0.6858 0.9109 0.4261; 0.5691 0.9246 0.6737; 0.6773 0.9104 0.9196; 0.8711 0.1791 0.1419; 0.8704 0.1089 0.3774; 0.8858 0.1088 0.6236; 0.8535 0.1172 0.8658; 0.9170 0.3527 0.4252; 0.8172 0.3433 0.6728; 0.9211 0.3519 0.9160; 0.8908 0.6339 0.1138; 0.8747 0.6157 0.3762; 0.9234 0.6266 0.6192; 0.8628 0.6108 0.8721; 0.8286 0.8702 0.1626; 0.9328 0.8476 0.4192; 0.8178 0.8490 0.6725; 0.9212 0.8424 0.9169"}}, "notes_on_the_results": {"doubts": ["Of two searches for the stress-free polar phase, before any neutral vacancy was added, the less distorted cell was kept, which lay 17% of the way to another phase or variant. The other, at 26%, was 4 meV per formula unit lower in r²SCAN+rVV10.", "Of the Hf and Zr that could have eight bonds in the tetragonal cell, fewer keep them in r²SCAN (43%) than in r²SCAN+rVV10 (86%). So that cell has distorted there, and part of the difference between the functionals is one of structure."]}, "run_times": ["one phase's search with PET-MAD, and its r²SCAN+rVV10 relaxations in our DFT code, 20 runs (93 atoms): 806 to 8,506 s each on 8 vCPUs (AMD EPYC).", "tighter r²SCAN+rVV10 relaxations of the phases in our DFT code, 12 runs (93 atoms): 64 to 321 s each on 8 vCPUs (AMD EPYC, Intel Xeon).", "r²SCAN+rVV10 single points in our DFT code, with a search for lower electronic states and Bader charges (93 atoms): 606 s on 16 vCPUs (AMD EPYC).", "the phases, bands and saddle relaxed again in r²SCAN, in our DFT code, with steps from PET-MAD (93 atoms): 925 s on 8 vCPUs (AMD EPYC).", "tighter r²SCAN relaxations of the phases in our DFT code (93 atoms): 898 s on 8 vCPUs (Intel Xeon).", "r²SCAN single points in our DFT code, with a search for lower electronic states (93 atoms): 310 s on 16 vCPUs (AMD EPYC).", "the phases, bands and saddle relaxed again in PBEsol, in our DFT code, with steps from PET-MAD (93 atoms): 754 s on 8 vCPUs (AMD EPYC).", "tighter PBEsol relaxations of the phases in our DFT code (93 atoms): 146 s on 8 vCPUs (AMD EPYC).", "PBEsol single points in our DFT code, with a search for lower electronic states (93 atoms): 77 s on 16 vCPUs (AMD EPYC).", "the phases, bands and saddle relaxed again in LDA, in our DFT code, with steps from PET-MAD (93 atoms): 1,296 s on 8 vCPUs (AMD EPYC).", "tighter LDA relaxations of the phases in our DFT code (93 atoms): 368 s on 8 vCPUs (Intel Xeon).", "LDA single points in our DFT code, with a search for lower electronic states (93 atoms): 112 s on 16 vCPUs (AMD EPYC).", "HSE06 single points in our DFT code, with a search for lower electronic states (93 atoms): 51 s on one H200.", "r²SCAN+rVV10 single points in our DFT code, with a search for lower electronic states, 2 runs (93 atoms): 123 to 146 s each on 16 vCPUs (AMD EPYC)."]}